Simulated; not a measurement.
{"material": "amorphous Sc₀.₇Mg₀.₃O₁.₃₅ on SiGe₃", "family": "amorphous insulators on silicon, germanium and other cubic channels", "design": {"channel": "SiGe3", "host": "Sc", "guest": "Mg", "share": 0.3, "nitrogen": 0}, "what": "one cell of amorphous Sc₀.₇Mg₀.₃O₁.₃₅", "formula": "Mg14Sc34O65", "method": "Quenched from the melt with the learned potential PET-MAD, which also gave the vibrations, and relaxed with its cell in r²SCAN (our DFT code). The gap with vibrations is from one snapshot, so its difference from the gap at rest is noisy. A gap is at Γ. It passes over one filled level for every 20 anions, and up to as many empty ones that are spread over fewer than ten atoms. Our DFT code is version 0.2.0, and VASP is version 6.6.1, in our patched build r10. PET-MAD gives forces in two ways, as the gradient of its energy and by a quicker direct prediction, which needn't agree with it. This cell was quenched with the gradient, and the glasses in the method's own check against measurements with the direct forces. The optical permittivity is from r²SCAN in VASP.", "check_against_measurements": {"summary": "This method failed its check, against internal photoemission from one group on 12 channels and photoemission from seven groups on silicon. Between channels, a change in the insulator's conduction edge over the channel's valence edge was 0.68 eV off (root mean square), where 0.5 was allowed and predicting no change gives 0.70. A change of insulator was 0.69 eV off for electrons, against 0.64, and 0.87 for holes, against 0.92. Without silica, both were about twice as far off as predicting no change. Against internal photoemission, the conduction edges of insulators other than silica lay 0.5 eV too low on silicon, on average, and 0.5 eV too high on germanium. Barriers for holes were 0.7 eV too high on average, and Al₂O₃'s and HfO₂'s on silicon 0.9 to 2.3 eV too high. Nine of the alloy channels weren't compared, SiGe among them. The channel's gap, which the barrier for electrons subtracts, is unchecked, as are the density, the permittivity and the bonds.", "properties": {}}, "caveats": ["By our own rule, a cell is partly crystallised if its cations' strongest Bragg peak is over half a perfect crystal's. Glassy ones have 0.15 to 0.4 of it, and some lie between.", "The hybrid's gaps of these glasses can miss those of real films by about 2 eV either way. Silica's is 9.9 eV against a measured 8.9 (Afanas'ev and Stesmans, 2000)."], "quench_ps": 14.4, "partly_crystallised": false, "density_g_cm3": 3.44, "optical_permittivity_zz": 3.764, "gap_ev": {"r2scan": 4.251, "hse06": 5.299, "dielectric_dependent_pbe0": 6.186, "dielectric_dependent_pbe0_with_vibrations": 5.916}, "cations": {"Mg": {"anions_around": 4.929, "median_bond_angstrom": 2.05}, "Sc": {"anions_around": 5.647, "median_bond_angstrom": 2.095}}, "largest_force_left_ev_angstrom": 0.05, "structure_from_learned_potential": {"lattice_angstrom": [[11.189, 0.0, 0.0], [0.0, 11.189, 0.0], [0.0, 0.0, 11.189]], "sites_fractional": [["O", 0.1582, 0.8647, 0.6528], ["O", 0.9336, 0.056, 0.3069], ["Sc", 0.0679, 0.7524, 0.7494], ["Sc", 0.2958, 0.9689, 0.7889], ["Mg", 0.2757, 0.8261, 0.5249], ["O", 0.409, 0.5839, 0.6592], ["O", 0.764, 0.5255, 0.9005], ["Sc", 0.4546, 0.4649, 0.7877], ["Sc", 0.725, 0.655, 0.7554], ["O", 0.0513, 0.2, 0.5398], ["Mg", 0.3827, 0.932, 0.0573], ["O", 0.7791, 0.615, 0.5881], ["O", 0.5266, 0.2982, 0.7961], ["Mg", 0.7816, 0.1216, 0.9152], ["Sc", 0.0861, 0.0195, 0.5854], ["Mg", 0.0627, 0.0812, 0.8428], ["Sc", 0.5459, 0.8979, 0.5872], ["O", 0.3215, 0.2242, 0.5293], ["Sc", 0.69, 0.4592, 0.5452], ["O", 0.9485, 0.5936, 0.3909], ["O", 0.4018, 0.6545, 0.2423], ["O", 0.5135, 0.0641, 0.5084], ["Sc", 0.6974, 0.3656, 0.8405], ["Sc", 0.4879, 0.1717, 0.9245], ["O", 0.7903, 0.1116, 0.5069], ["O", 0.5801, 0.7435, 0.1273], ["O", 0.9518, 0.06, 0.7054], ["Mg", 0.8862, 0.2151, 0.6372], ["O", 0.5282, 0.0214, 0.0152], ["O", 0.5897, 0.2983, 0.5394], ["O", 0.821, 0.6358, 0.1265], ["O", 0.8291, 0.2651, 0.8014], ["Sc", 0.8979, 0.8386, 0.9222], ["O", 0.1131, 0.0031, 0.1614], ["O", 0.0439, 0.3478, 0.3434], ["Sc", 0.6085, 0.8919, 0.903], ["Sc", 0.8044, 0.9525, 0.3993], ["O", 0.7176, 0.8743, 0.5393], ["O", 0.1057, 0.2564, 0.8283], ["O", 0.9437, 0.8493, 0.1015], ["O", 0.5718, 0.5389, 0.4285], ["O", 0.5125, 0.5971, 0.9038], ["Mg", 0.0456, 0.3935, 0.1754], ["Sc", 0.163, 0.6128, 0.9745], ["O", 0.6556, 0.9329, 0.2794], ["O", 0.3982, 0.9431, 0.2342], ["O", 0.4667, 0.8044, 0.4566], ["Sc", 0.7532, 0.8188, 0.1519], ["Sc", 0.0859, 0.9433, 0.3269], ["Sc", 0.2242, 0.6395, 0.2834], ["Sc", 0.2229, 0.3545, 0.9407], ["O", 0.2211, 0.9774, 0.4401], ["Sc", 0.2224, 0.5593, 0.6356], ["O", 0.4293, 0.822, 0.927], ["O", 0.9961, 0.6863, 0.9216], ["O", 0.2496, 0.7501, 0.0689], ["O", 0.6643, 0.24, 0.9944], ["Mg", 0.213, 0.1346, 0.1022], ["Mg", 0.9151, 0.2182, 0.3924], ["O", 0.2685, 0.6491, 0.4704], ["Mg", 0.9832, 0.2928, 0.9487], ["O", 0.4453, 0.0756, 0.7726], ["O", 0.5947, 0.7835, 0.7386], ["Sc", 0.4229, 0.7232, 0.7785], ["O", 0.7606, 0.9915, 0.0691], ["O", 0.5201, 0.172, 0.2732], ["O", 0.3423, 0.4109, 0.2991], ["O", 0.634, 0.4875, 0.7137], ["O", 0.2901, 0.3937, 0.7587], ["Sc", 0.4106, 0.6646, 0.0465], ["O", 0.2572, 0.0129, 0.9684], ["Sc", 0.4947, 0.5038, 0.2775], ["Sc", 0.9108, 0.5438, 0.9967], ["Sc", 0.3732, 0.0674, 0.3695], ["Sc", 0.9597, 0.6851, 0.2372], ["O", 0.2249, 0.6639, 0.7998], ["O", 0.3613, 0.2454, 0.0256], ["Mg", 0.6154, 0.061, 0.1614], ["Sc", 0.6415, 0.1844, 0.4186], ["O", 0.8878, 0.379, 0.0829], ["Mg", 0.137, 0.8842, 0.0352], ["O", 0.759, 0.2466, 0.2897], ["Mg", 0.3951, 0.2732, 0.1957], ["O", 0.8771, 0.7891, 0.7322], ["O", 0.7228, 0.995, 0.8097], ["O", 0.1137, 0.7726, 0.3012], ["Mg", 0.662, 0.6088, 0.0292], ["Sc", 0.9956, 0.4582, 0.4899], ["O", 0.7308, 0.7667, 0.9444], ["Sc", 0.8213, 0.9504, 0.6655], ["O", 0.1653, 0.4156, 0.5457], ["O", 0.1238, 0.2787, 0.0739], ["Sc", 0.2197, 0.3081, 0.398], ["O", 0.2001, 0.0888, 0.7105], ["O", 0.8505, 0.3624, 0.5297], ["Sc", 0.1822, 0.2665, 0.666], ["O", 0.2694, 0.1776, 0.2756], ["Sc", 0.9329, 0.0346, 0.1267], ["O", 0.9461, 0.1206, 0.9734], ["O", 0.601, 0.4643, 0.1409], ["O", 0.31, 0.5136, 0.0013], ["Sc", 0.5092, 0.8185, 0.2822], ["Sc", 0.4671, 0.1975, 0.631], ["Mg", 0.4454, 0.635, 0.4983], ["O", 0.0439, 0.6228, 0.6144], ["O", 0.0625, 0.9034, 0.8756], ["O", 0.0909, 0.5678, 0.1677], ["Sc", 0.9024, 0.7181, 0.5147], ["O", 0.0664, 0.4632, 0.9398], ["O", 0.384, 0.8574, 0.6682], ["O", 0.9609, 0.9038, 0.5006], ["O", 0.8423, 0.7948, 0.3194], ["Sc", 0.7259, 0.3343, 0.1412]]}, "structure_after_r2scan": {"lattice_angstrom": [[11.246, -0.231, -0.149], [-0.231, 11.452, -0.107], [-0.149, -0.107, 10.911]], "sites_fractional": [["O", 0.1573, 0.8751, 0.6625], ["O", 0.9396, 0.0453, 0.3054], ["Sc", 0.0675, 0.7558, 0.7523], ["Sc", 0.2947, 0.9776, 0.7811], ["Mg", 0.269, 0.8299, 0.528], ["O", 0.4043, 0.5909, 0.6583], ["O", 0.7611, 0.5216, 0.8981], ["Sc", 0.4559, 0.47, 0.7799], ["Sc", 0.7138, 0.6558, 0.7568], ["O", 0.0501, 0.1979, 0.5366], ["Mg", 0.3936, 0.942, 0.0591], ["O", 0.7724, 0.6178, 0.5868], ["O", 0.5216, 0.3034, 0.7916], ["Mg", 0.7847, 0.1284, 0.8937], ["Sc", 0.0806, 0.0231, 0.5857], ["Mg", 0.059, 0.0828, 0.8466], ["Sc", 0.5448, 0.9101, 0.6032], ["O", 0.3201, 0.2351, 0.5365], ["Sc", 0.688, 0.462, 0.5358], ["O", 0.9395, 0.5858, 0.3879], ["O", 0.4026, 0.6566, 0.253], ["O", 0.5118, 0.0674, 0.5076], ["Sc", 0.6975, 0.3649, 0.8267], ["Sc", 0.4913, 0.1758, 0.9228], ["O", 0.7958, 0.1158, 0.4914], ["O", 0.5854, 0.7241, 0.1427], ["O", 0.9461, 0.0644, 0.7066], ["Mg", 0.8856, 0.2138, 0.6285], ["O", 0.5357, 0.032, 0.0172], ["O", 0.5965, 0.2966, 0.5327], ["O", 0.8232, 0.6318, 0.1202], ["O", 0.8308, 0.2709, 0.7912], ["Sc", 0.8985, 0.8154, 0.9359], ["O", 0.1116, 0.0066, 0.1495], ["O", 0.0446, 0.342, 0.3382], ["Sc", 0.6197, 0.899, 0.9134], ["Sc", 0.8062, 0.9483, 0.4044], ["O", 0.7086, 0.8886, 0.5432], ["O", 0.1103, 0.2553, 0.8329], ["O", 0.9378, 0.8453, 0.1183], ["O", 0.5643, 0.5415, 0.4296], ["O", 0.5091, 0.5969, 0.9057], ["Mg", 0.0511, 0.3988, 0.1731], ["Sc", 0.1654, 0.6102, 0.9756], ["O", 0.662, 0.9316, 0.276], ["O", 0.3972, 0.9312, 0.2382], ["O", 0.4684, 0.8096, 0.4649], ["Sc", 0.7505, 0.8104, 0.1583], ["Sc", 0.0904, 0.9474, 0.3159], ["Sc", 0.2218, 0.6615, 0.2709], ["Sc", 0.2294, 0.3592, 0.9479], ["O", 0.2199, 0.9793, 0.4431], ["Sc", 0.218, 0.567, 0.6319], ["O", 0.4417, 0.8196, 0.9442], ["O", 0.0036, 0.6813, 0.9268], ["O", 0.2467, 0.7483, 0.0825], ["O", 0.6698, 0.2425, 0.9787], ["Mg", 0.214, 0.1394, 0.0974], ["Mg", 0.9204, 0.2071, 0.3821], ["O", 0.2617, 0.6575, 0.4691], ["Mg", 0.9861, 0.2946, 0.9464], ["O", 0.4466, 0.0807, 0.7662], ["O", 0.5914, 0.7841, 0.7408], ["Sc", 0.4217, 0.7278, 0.7833], ["O", 0.7589, 0.9738, 0.0555], ["O", 0.5178, 0.1592, 0.2725], ["O", 0.3535, 0.3997, 0.3011], ["O", 0.6284, 0.4883, 0.7058], ["O", 0.2876, 0.403, 0.7668], ["Sc", 0.4145, 0.6715, 0.0536], ["O", 0.2644, 0.0082, 0.9659], ["Sc", 0.4929, 0.5069, 0.2705], ["Sc", 0.9127, 0.5372, 0.9953], ["Sc", 0.376, 0.0615, 0.3653], ["Sc", 0.9555, 0.6846, 0.2399], ["O", 0.2251, 0.6736, 0.8044], ["O", 0.364, 0.245, 0.0243], ["Mg", 0.6377, 0.0681, 0.1647], ["Sc", 0.6435, 0.1764, 0.4164], ["O", 0.8918, 0.3796, 0.0817], ["Mg", 0.1468, 0.8839, 0.0321], ["O", 0.754, 0.2086, 0.2567], ["Mg", 0.4042, 0.2658, 0.2005], ["O", 0.8726, 0.78, 0.7422], ["O", 0.7082, 0.9997, 0.7955], ["O", 0.1067, 0.779, 0.3079], ["Mg", 0.661, 0.5988, 0.0309], ["Sc", 0.9949, 0.4522, 0.4792], ["O", 0.7245, 0.7607, 0.9469], ["Sc", 0.8261, 0.9369, 0.6748], ["O", 0.1631, 0.418, 0.5461], ["O", 0.1302, 0.2831, 0.0795], ["Sc", 0.2245, 0.3065, 0.395], ["O", 0.1966, 0.0955, 0.7121], ["O", 0.8478, 0.3629, 0.5197], ["Sc", 0.1831, 0.2718, 0.6679], ["O", 0.272, 0.1718, 0.2756], ["Sc", 0.9294, 0.0292, 0.1188], ["O", 0.9407, 0.1288, 0.9746], ["O", 0.6065, 0.4519, 0.1452], ["O", 0.3092, 0.5202, 0.0197], ["Sc", 0.5136, 0.8185, 0.292], ["Sc", 0.4696, 0.2031, 0.6275], ["Mg", 0.4393, 0.641, 0.4926], ["O", 0.0444, 0.63, 0.6149], ["O", 0.0454, 0.9082, 0.8859], ["O", 0.0862, 0.5725, 0.1699], ["Sc", 0.9001, 0.7107, 0.5121], ["O", 0.0682, 0.4613, 0.9404], ["O", 0.3813, 0.8596, 0.6754], ["O", 0.95, 0.8982, 0.5177], ["O", 0.8345, 0.7832, 0.331], ["Sc", 0.7302, 0.33, 0.1327]]}, "run_times": ["r²SCAN and HSE06 on the channel's crystal in our DFT code (8 atoms): 227 s on 16 vCPUs (AMD EPYC).", "melt and quench of the insulator on the channel with PET-MAD, 10 runs (238 atoms): 655 to 1,676 s each on 16 vCPUs (AMD EPYC, Intel Xeon).", "r²SCAN relaxation of the stack in our DFT code, 10 runs (238 atoms): 207 to 907 s each on 16 vCPUs (AMD EPYC, Intel Xeon).", "melt, quench and vibrations of the glass with PET-MAD, on its energy's gradient, 6 runs (113 atoms): 3,272 to 5,153 s each on 4 vCPUs (AMD EPYC, Intel Xeon).", "r²SCAN relaxation of the glass in our DFT code, 6 runs (113 atoms): 91 to 219 s each on 16 vCPUs (AMD EPYC).", "levels of the glass in our DFT code, once with HSE06 and twice with dielectric-dependent PBE0, 6 runs (113 atoms): 243 to 772 s each on 16 vCPUs (AMD EPYC, Intel Xeon)."]}